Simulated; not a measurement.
{"formula": "RbMnTiCl6", "space_group": "C2/c", "property": "electric field gradients and quadrupole couplings", "method": {"name": "r²SCAN+U+rVV10 (U = 1.7 eV on Mn and 1.4 eV on Ti)", "program": "dft", "known_error": "In our tests on 74 crystals, none a known magnet or with a U, 83 quadrupole couplings lay typically 10% from the measured ones, but small ones can be far off, and in four salts with nearly degenerate d orbitals Fe's Mössbauer splittings were mostly 1.6 to 3 times too large."}, "notes": ["The gradients are for atoms at rest. Vzz is the tensor's principal value of largest size. A coupling is the size of eQVzz/h, for the isotope's tabulated quadrupole moment Q (Stone, IAEA, INDC(NDS)-0833, 2021). A site's number counts its element's sites in the structure's order.", "The gradients are those of the magnetic state, whose order, uneven filling of the orbitals or slight distortion can give a site a gradient or an asymmetry that the structure's symmetry forbids. Where it makes a site's atoms differ, the largest is given. An NQR line leaves out the hyperfine field of that order, which would split it.", "The remaining notes are on the crystal's structure and ground state.", "The crystal's structure is within 0.1 Å of space group P-31c.", "In our tests on five chlorides and bromides, the gap in r²SCAN with a U was up to 1.5 eV too narrow.", "r²SCAN+U+rVV10 can choose the wrong magnetic order, or give one to a crystal that really has none.", "With a U, an order of the d orbitals can distort a crystal far more than it really does."], "caution": "Some of these results are doubtful; see the notes after them.", "structure": {"cell": {"a": 6.483, "b": 11.2, "c": 14.295, "beta": 90.27}, "sites": [["Rb", "4a", 0, 0, 0], ["Mn", "4e", 0, 0.3297, 0.25], ["Ti", "4e", 0, 0.6663, 0.25], ["Cl", "8f", 0.1299, 0.4957, 0.8477], ["Cl", "8f", 0.1763, 0.1884, 0.8481], ["Cl", "8f", 0.195, 0.1838, 0.3506]], "relaxed_in": "r²SCAN+U+rVV10 (U = 1.7 eV on Mn and 1.4 eV on Ti)", "starting_structure": "a calculated one from the Alexandria database"}, "values": {"sites": {"Rb": {"Vzz_1e21_V_per_m2": -2.82, "asymmetry": 0.16, "isotope": "87Rb", "quadrupole_coupling_size_MHz": 9.09, "highest_NQR_line_MHz": 4.56}, "Mn": {"Vzz_1e21_V_per_m2": 0.49, "asymmetry": 0.64, "isotope": "55Mn", "quadrupole_coupling_size_MHz": 3.91, "highest_NQR_line_MHz": 1.1}, "Ti": {"Vzz_1e21_V_per_m2": 9.0, "asymmetry": 0.25, "isotope": "49Ti", "quadrupole_coupling_size_MHz": 53.7, "highest_NQR_line_MHz": 11.4}, "Cl1": {"Vzz_1e21_V_per_m2": -6.84, "asymmetry": 0.73, "Vzz_axis": "at 89° to its shortest bond (to Ti)", "isotope": "35Cl", "quadrupole_coupling_size_MHz": 13.5, "highest_NQR_line_MHz": 7.33}, "Cl2": {"Vzz_1e21_V_per_m2": -5.78, "asymmetry": 0.92, "Vzz_axis": "at 88° to its shortest bond (to Ti)", "isotope": "35Cl", "quadrupole_coupling_size_MHz": 11.4, "highest_NQR_line_MHz": 6.48}, "Cl3": {"Vzz_1e21_V_per_m2": -6.71, "asymmetry": 0.67, "Vzz_axis": "at 89° to its shortest bond (to Ti)", "isotope": "35Cl", "quadrupole_coupling_size_MHz": 13.2, "highest_NQR_line_MHz": 7.1}}}, "ground_state": {"method": "r²SCAN+U+rVV10", "program": "dft", "energy_above_hull_meV_per_atom": 22, "magnetic_order": "ferromagnetic", "kind_of_order_is_decided_in_this_method": false}, "notes_on_the_results": {"notes": ["By Löwdin's projections, Cl1's p orbital along the axis of Vzz holds 1.94 electrons, and the two across it 1.83 each on average; Cl2's p orbital along the axis of Vzz holds 1.92 electrons, and the two across it 1.83 each on average; Cl3's p orbital along the axis of Vzz holds 1.94 electrons, and the two across it 1.83 each on average. These counts move charge from anions to cations, so they compare only between sites with like neighbours, and to about 0.03 electron. In our tests an imbalance of under 0.2 electron followed the gradient poorly.", "Where the asymmetry is near 1, Vzz's sign and axis say little.", "The remaining notes are on the crystal's structure and ground state.", "The crystal's relaxation began in space group P-31c with 18 atoms in the primitive cell, and didn't keep that symmetry.", "The magnetic order is undecided, since the lowest states are too close to rank with confidence.", "The electrons with a U may settle in several states, and this is the lowest that a search found in this cell."]}, "run_times": {"this_property": ["r²SCAN+U+rVV10 single point with electric field gradients (18 atoms, 96 k-points, spin-polarised): 69 s on 16 vCPUs (Intel Xeon).", "r²SCAN+U+rVV10 single point (18 atoms, 96 k-points, spin-polarised): 1.7 min on 16 vCPUs (Intel Xeon).", "Together these used 46 vCPU-minutes."]}}